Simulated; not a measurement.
{"formula": "Au3InGa7", "space_group": "R-3c", "property": "plasma frequency and Fermi velocity", "method": {"name": "r²SCAN", "program": "The DFT code and BoltzTraP2 26.3.1", "known_error": "In our tests on 28 metals, its plasma frequencies missed the measured ones by 13% in the median and were mostly too high, most of all in the magnets Fe and FeSn, at 1.7 and 2.6 times the measured."}, "notes": ["BoltzTraP2 interpolated the bands from 3009 irreducible k-points. The sums over the Fermi surface are at 300 K, without spin–orbit coupling. The plasma frequency is Drude's, unscreened. All electrons are taken to have one mean free path λ, which isn't calculated. Correlations that make electrons heavier are left out."], "values": {"plasma_frequency_eV": 4.97, "rms_fermi_velocity_1e5_m_per_s": 6.9, "resistivity_times_mean_free_path_1e-16_ohm_m2": 14.7, "lowest_plasma_frequency_eV": 4.89, "highest_plasma_frequency_eV": 5.01, "resistivity_times_mean_free_path_along_best_axis_1e-16_ohm_m2": 14.3, "resistivity_times_mean_free_path_along_worst_axis_1e-16_ohm_m2": 15.4}, "structure": {"cell": {"a": 8.26, "c": 21.029}, "sites": [["Au", "18e", 0.3151, 0, 0.25], ["In", "6b", 0, 0, 0], ["Ga", "6a", 0, 0, 0.25], ["Ga", "36f", 0.01, 0.2031, 0.1333]], "relaxed_in": "r²SCAN", "starting_structure": "a calculated one from the Alexandria database"}, "ground_state": {"method": "r²SCAN", "program": "dft", "energy_above_hull_meV_per_atom": 83, "magnetic_order": "none"}, "notes_on_the_results": {"notes": ["The plasma frequency is 5.01 eV in the ab plane and 4.89 along c, with a root mean square of 4.97. On their own k-mesh, these sums have 0.37 states per eV and atom at the Fermi level.", "The resistivity times λ is 14.3 × 10⁻¹⁶ Ω m² in the ab plane and 15.4 along c, with a harmonic mean of 14.7."]}, "run_times": {"this_property": ["r²SCAN single point with band energies, 13 runs (22 atoms, 5×5×5 k-mesh): from 11 s (bands at 32 k-points) to 3.6 min (bands at 1,003 k-points) on 16 vCPUs, summing to 18 min.", "BoltzTraP2, band interpolation and Boltzmann transport, 6 runs (22 atoms, 8 bands): from 5 s (32 irreducible k-points) to 74 s (3,009 irreducible k-points) on 4 vCPUs (AMD EPYC), summing to 1.9 min.", "Together these used 4.8 vCPU-hours."]}}